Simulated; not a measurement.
{"formula": "LiPuVF6", "space_group": "P-31c", "property": "magnetic ordering temperature, exchange couplings and magnons", "method": {"name": "r²SCAN+U (U = 1 eV on Pu and 1 eV on V) fit to collinear orders' energies, with a classical Monte Carlo", "program": "The DFT code and UppASD 6.0.2", "known_error": "On oxides and fluorides with a U it was mostly too low, and came within a quarter of the measured ordering temperature for 7 of 9 in our first test but only 1 of 11 in a second, where it gave 0.1 to 2 times the measured one, and it was far too high for a ferromagnetic iodide."}, "notes": ["The couplings are from the energies of collinear orders, with the relaxed crystal held. 15 runs were made, in cells of up to 36 atoms. The k-meshes have 24 to 48 points. The order's distortion, which is averaged out of the structure, is left out of these runs too. It lowers the calculated order, so the model can understate that order's stability and its ordering temperature.", "The Curie–Weiss temperature is much rougher than an ordering temperature, and can have the wrong sign where couplings compete.", "With a U the couplings and magnons may still be too strong. Classical spins order too low, which can hide that in the temperature.", "The remaining notes are on the crystal's structure and ground state.", "In our tests on five chlorides and bromides, the gap in r²SCAN with a U was up to 1.5 eV too narrow. We have tested no fluoride, whose gap may be several eV too narrow.", "r²SCAN+U can choose the wrong magnetic order, or give one to a crystal that really has none."], "caution": "Some of these results are doubtful; see the notes after them.", "values": {"curie_temperature_K": null}, "structure": {"cell": {"a": 5.207, "c": 10.32}, "sites": [["Li", "2c", "1/3", "2/3", 0.25], ["Pu", "2b", 0, 0, 0], ["V", "2d", "2/3", "1/3", 0.25], ["F", "12i", 0.0067, 0.3525, 0.1391]], "relaxed_in": "r²SCAN+U (U = 1 eV on Pu and 1 eV on V)", "starting_structure": "a calculated one from the Alexandria database"}, "ground_state": {"method": "r²SCAN+U", "program": "dft", "energy_above_hull_meV_per_atom": 68, "magnetic_order": "ferromagnetic"}, "notes_on_the_results": {"notes": ["The fit is too poor for any of the figures below to be given as a value. Such a misfit comes from couplings of more than two spins, from orbitals that are filled differently in different orders, or from longer couplings than could be fitted.", "They are fitted to E = −Σ J e·e over pairs of unit vectors, so a positive J favours parallel spins. There are 7 couplings, out to 7.3 Å, which take in those of longer bonds. Of the couplings, 6 are too small to tell from none, and taken as none. The fit has no separate term for one bond within that reach, at 7.33 Å, so its coupling is either missing or taken in by others. The fit misses the energies by 1.0 meV per spin, where those energies span 12 meV per spin. The spins are Pu 5.0 and V 3.0 μB, by the orders' net moments. Spin–orbit coupling is left out, and the functional describes the f moments of Pu badly, so what follows may be far from the truth.", "The chief couplings in meV, each with the first atom's number of such neighbours: Pu–V +1.91 (6 at 3.96 Å).", "All of one atom's couplings add up to: Pu +11.5, V +11.5 meV.", "In the model this order is stable against every small turn, so no spiral, canting or other order lies lower.", "In a classical Monte Carlo (UppASD) it orders at 32 K, against 44 K in mean field. The Curie–Weiss temperature is +39 K for these classical spins.", "Magnons, by UppASD's linear spin-wave theory without anisotropy: their band is 12 meV wide, and the stiffness D of ħω = Dq² is 15 meV Å², the geometric mean of three principal values that run from 13 to 19. That is an exchange stiffness A of 0.39 pJ/m.", "With the same couplings, quantum spins that all had one S would have mean-field and Curie–Weiss temperatures (S + 1)/S times as large as these classical ones. But the model's moments differ in size, and if the real spins do too, no such factor holds.", "The remaining notes are on the crystal's structure and ground state.", "The ground state's moments on plutonium are the spins alone, without the orbital moments that spin–orbit coupling brings. The real moments on plutonium, and their order, may be quite different, or they may vanish.", "An order of the f orbitals strains the crystal by up to 0.3% and shifts atoms by up to 0.03 Å, which is averaged out in the structure that is given."]}, "run_times": {"this_property": ["r²SCAN+U single point, 5 runs (18 atoms, 48 k-points, spin-polarised): 1.7 to 6.2 min each on 4 vCPUs (Intel Xeon), summing to 18 min.", "r²SCAN+U single point, 10 runs (36 atoms, 24 k-points, spin-polarised): 49 s to 9.2 min each on 16 vCPUs, summing to 29 min.", "UppASD, classical Heisenberg Monte Carlo temperature scan with the model's ground state and spin waves (4 spins and 12 couplings per cell, supercells of some thousands of spins): 29 s on 16 vCPUs (AMD EPYC).", "Together these used 9.0 vCPU-hours."]}}